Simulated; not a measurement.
{"formula": "K3Cd4F12", "space_group": "Im-3", "property": "optical response and colour of a metal", "method": {"name": "r²SCAN", "program": "dft", "known_error": "In our tests on 21 metals, its reflectance near 633 nm missed the measured one by 4 percentage points in the median, but by 19 to 28 in copper, TiN and AuAl₂, and in an earlier test by 38 in VN."}, "notes": ["The spectrum is that of independent particles, without local fields or spin–orbit coupling. The free electrons' damping isn't calculated, but taken as 0.1 eV. The transitions between bands are smeared by 0.1 eV, and their lifetimes, which would smooth peaks and dips, are left out.", "A reflectance is a flat surface's at normal incidence, and the colour is that of its mirror reflection in daylight. They and ε are means over polarisations. The film is free-standing and has that mean ε, and the sunlight is AM1.5G. The sphere is far smaller than the wavelength, and a value for a range is a mean over photon energy.", "The lowest plasmon is taken as the first energy at which ε₁ rises through zero with an ε₂ under 2, or under 5 if that zero is sharp. The strongest peak of energy loss can lie far higher."], "caution": "The crystal's structure or ground state is in some doubt; see the notes after the results.", "values": {"unscreened_plasma_energy_of_free_electrons_eV": 1.78, "lowest_plasmon_eV": 1.22, "interband_onset_eV": null, "width_of_clear_window_above_plasmon_eV": 5.88, "reflectance_percent": {"450 nm": 2, "550 nm": 0, "633 nm": 1, "650 nm": 2}, "permittivity_at_633_nm": {"ε1": 0.88, "ε2": 0.4}, "interband_ε2": {"0.5 eV": 0.84, "0.75 eV": 0.23, "1 eV": 0.09, "1.25 eV": 0.23, "1.5 eV": 0.41, "2 eV": 0.28, "3 eV": 0.03, "5 eV": 0.0}, "colour_CIELAB": {"L*": 5, "a*": 7, "b*": -14, "C*": 15}, "sunlight_absorbed_by_an_opaque_piece_percent": 80, "daylight_through_a_10_nm_film_percent": 99, "absorption_of_a_small_sphere_in_water_um2_per_um3": {"400 to 700 nm": 1.4, "700 to 1350 nm": 5.6}, "mean_interband_ε2_from_800_to_2500_nm": 0.27}, "structure": {"cell": {"a": 8.621}, "sites": [["K", "6b", 0, 0.5, 0.5], ["Cd", "8c", 0.25, 0.25, 0.25], ["F", "24g", 0, 0.2346, 0.2872]], "relaxed_in": "r²SCAN", "starting_structure": "a calculated one from the Alexandria database"}, "ground_state": {"method": "r²SCAN", "program": "dft", "energy_above_hull_meV_per_atom": 16, "magnetic_order": "none"}, "notes_on_the_results": {"notes": ["With the transitions between bands, the lowest plasmon lies at 1.22 eV, where the mean ε₁ rises through zero and ε₂, with the free electrons' part, is 0.36.", "Up to 8 eV, the mean ε₂ of the transitions between bands has a local peak of 0.50 at 1.8 eV. It is already over 1 at 0.3 eV, the lowest energy that is looked at, so no onset is given. But it falls under 1 higher up. Counting only energies below 5 eV, it stays there longest from 0.48 eV, and that stretch ends at 7.10 eV. It stays under 1 from the plasmon up to 7.10 eV, which is a clear window of 5.88 eV.", "Between 0.5 and 5 eV, a small sphere of it in water absorbs with its most prominent peak at 0.81 eV, where its cross-section for each volume is 109 μm² per μm³ and ε is −3.4 + 0.77i. The sphere's plasmon needs ε₁ near −3.5 and a small ε₂.", "The remaining notes are on the crystal's structure and ground state.", "By the formula's charges, its anions' p bands have holes, which r²SCAN tends to spread too far. A real crystal would probably trap those, on single anions or between two, and so have a gap."]}, "run_times": {"this_property": ["r²SCAN single point with independent-particle optics (19 atoms, 6×6×6 k-mesh, 191 bands, k·p interpolation between the k-points): 80 s on 4 vCPUs (Intel Xeon)."]}}